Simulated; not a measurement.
{"formula": "Sr2AcRuO6", "space_group": "P2_1/c", "property": "orbital make-up of the electronic states", "method": {"name": "r²SCAN, with Löwdin's projections of the states", "program": "our DFT code", "known_error": "In our tests on 61 crystals, our DFT code and VASP agreed within 0.05 eV on a centre and 1 point on a share nine times in ten, but another choice of orbitals often changes a share by 10 to 60% of itself, and typically moves a centre by 0.1 eV, or by 0.3 for an early metal's d and 0.7 for a metal's p."}, "notes": ["Our DFT code projects the states on free atoms' orbitals, made orthogonal by Löwdin's method, and our own script averages over energy, so counts and shares are approximate.", "A shell's centre is the mean energy of the middle 80% of its filled states, over all its element's atoms, and its marks are the means around their 10% and 90% points. Its count includes its share of the bonds, so a formally empty shell has one too.", "What a shell has below the lowest energy that is counted, as in the 2s bands of N, O and F, is left out, so its count can be short.", "Energies are from the valence-band top, and states are counted down to −12 eV. A shell may have gaps between its marks, so its centre is a mean and needn't be a level. Weight in a distant band can pull a mark far out, and the centre too.", "The shares of the highest filled and the lowest empty state are means over any states that are degenerate with them. Those within 0.3 eV can differ, since a flatter band nearby can outweigh that state.", "The rest of the states lies in shells that aren't named, such as most elements' outer s, or in no orbital, as between the atoms. Most metals' empty p shells aren't projected on, so their neighbours' counts and shares take in part of that weight.", "The empty d shell of Sr is projected on for the shares, and not for the counts.", "The d shells of Sr and Ac are wide enough to take in part of the neighbours' states, so their weight in the filled states can be too high.", "The f shell of Ac is empty in the free atom, so its count is mixed in from other states, and its weight in the filled states depends much on the projection.", "The values leave out spin–orbit coupling.", "The remaining notes are on the crystal's structure and ground state.", "The magnetic orders were compared without spin–orbit coupling, which is strong on Ru, and can change which is lowest.", "r²SCAN can choose the wrong magnetic order, or give one to a crystal that really has none."], "caution": "The crystal's structure or ground state is in some doubt; see the notes after the results.", "values": {"filled_shells": {"Ac 6d": {"electrons_per_atom": 1.2, "centre_eV": -2.71, "lower_mark_eV": -5.0, "upper_mark_eV": -1.0}, "Ac 5f": {"electrons_per_atom": 0.5, "centre_eV": -2.05, "lower_mark_eV": -4.3, "upper_mark_eV": -0.6}, "Ru 4d": {"electrons_per_atom": 5.5, "centre_eV": -3.89, "lower_mark_eV": -5.2, "upper_mark_eV": -0.2}, "O 2p": {"electrons_per_atom": 4.9, "centre_eV": -2.21, "lower_mark_eV": -4.5, "upper_mark_eV": -0.7}}, "shares_within_0.3_eV_of_the_valence_band_top_percent": {"O 2p": 53, "Ru 4d": 38, "Sr 4d": 3, "Ac 6d": 2, "Ac 5f": 1, "the rest": 4}, "shares_within_0.3_eV_of_the_conduction_band_bottom_percent": {"Ru 4d": 66, "O 2p": 22, "Ac 6d": 6, "Sr 4d": 3, "Ac 5f": 1, "the rest": 2}, "shares_of_the_highest_filled_state_percent": {"O 2p": 58, "Ru 4d": 34, "Sr 4d": 3, "Ac 5f": 2, "the rest": 3}, "shares_of_the_lowest_empty_state_percent": {"Ru 4d": 68, "O 2p": 16, "Ac 6d": 11, "Sr 4d": 3, "the rest": 2}}, "structure": {"cell": {"a": 5.893, "b": 6.098, "c": 10.221, "beta": 124.25}, "sites": [["Sr", "4e", 0.265, 0.0499, 0.7484], ["Ac", "2a", 0, 0, 0], ["Ru", "2d", 0.5, 0, 0.5], ["O", "4e", 0.1779, 0.0443, 0.2814], ["O", "4e", 0.2814, 0.6793, 0.0494], ["O", "4e", 0.3916, 0.2339, 0.0633]], "relaxed_in": "r²SCAN", "starting_structure": "a calculated one from the Alexandria database"}, "ground_state": {"method": "r²SCAN", "program": "our DFT code", "energy_above_hull_meV_per_atom": 57, "magnetic_order": "antiferromagnetic"}, "notes_on_the_results": {"notes": ["The remaining notes are on the crystal's structure and ground state.", "Without a U, the gap in r²SCAN of a compound with moments on an open d shell can be several times too narrow."]}, "run_times": {"this_property": ["Our DFT code, r²SCAN single point with density of states, 2 runs (20 atoms, 60 k-points, 630-point k-mesh for the density of states, spin-polarised): 3.3 to 4.1 min each on 16 vCPUs (Intel Xeon).", "Of these, the runs added for the analysis of the shells (methods run: r²SCAN) used 66 vCPU-minutes.", "Of these, the runs added for the analysis of the band edges (methods run: r²SCAN) used 53 vCPU-minutes.", "A calculation may also rest on runs that weren't added for it."]}}